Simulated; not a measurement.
{"formula": "Mg3Rh2PtIn3", "space_group": "P-62m", "property": "optical response and colour of a metal", "method": {"name": "r²SCAN", "program": "dft", "known_error": "In our tests on 21 metals, its reflectance near 633 nm missed the measured one by 4 percentage points in the median, but by 19 to 28 in copper, TiN and AuAl₂, and in an earlier test by 38 in VN."}, "notes": ["The spectrum is that of independent particles, without local fields or spin–orbit coupling. The free electrons' damping isn't calculated, but taken as 0.1 eV. The transitions between bands are smeared by 0.1 eV, and their lifetimes, which would smooth peaks and dips, are left out.", "A reflectance is a flat surface's at normal incidence, and the colour is that of its mirror reflection in daylight. They and ε are means over polarisations. The film is free-standing and has that mean ε, and the sunlight is AM1.5G. The sphere is far smaller than the wavelength, and a value for a range is a mean over photon energy. The dip is the lowest clear local minimum from 390 to 750 nm, and its place is only rough.", "The lowest plasmon is taken as the first energy at which ε₁ rises through zero with an ε₂ under 2, or under 5 if that zero is sharp. The strongest peak of energy loss can lie far higher. Over 8 eV ε₁ often grazes zero, so the plasmon can be many eV wide, and another zero could have counted. Its energy hasn't been tested against measurement."], "values": {"unscreened_plasma_energy_of_free_electrons_eV": 4.61, "least_unscreened_plasma_energy_over_polarisations_eV": 3.89, "polarisation_of_plasmon_and_onset": "across c", "lowest_plasmon_eV": 12.42, "interband_onset_eV": null, "reflectance_percent": {"450 nm": 45, "550 nm": 49, "633 nm": 51, "650 nm": 53}, "permittivity_at_633_nm": {"ε1": -1.4, "ε2": 12}, "dip_in_reflectance": {"wavelength_nm": 480, "reflectance_percent": 42}, "interband_ε2": {"0.5 eV": 90, "0.75 eV": 48, "1 eV": 43, "1.25 eV": 22, "1.5 eV": 14, "2 eV": 12, "3 eV": 13, "5 eV": 7.6}, "plasmonic_quality_−ε1/ε2_at_633_nm": 0.11, "colour_CIELAB": {"L*": 75, "a*": 2, "b*": 5, "C*": 5}, "sunlight_absorbed_by_an_opaque_piece_percent": 38, "daylight_through_a_10_nm_film_percent": 34, "width_of_hyperbolic_range_eV": 0.0, "absorption_of_a_small_sphere_in_water_um2_per_um3": {"400 to 700 nm": 20, "700 to 1350 nm": 5.5}, "mean_interband_ε2_from_800_to_2500_nm": 39}, "structure": {"cell": {"a": 7.589, "c": 3.19}, "sites": [["Mg", "3f", 0.2786, 0, 0], ["Rh", "2c", "1/3", "2/3", 0], ["Pt", "1b", 0, 0, 0.5], ["In", "3g", 0.6152, 0, 0.5]], "relaxed_in": "r²SCAN", "starting_structure": "a calculated one from the Alexandria database"}, "ground_state": {"method": "r²SCAN", "program": "dft", "energy_above_hull_meV_per_atom": 64, "magnetic_order": "none"}, "notes_on_the_results": {"notes": ["The free electrons' plasma energy is 4.61 eV (4.9 across c and 3.9 along c). The plasmon is given for light polarised across c, where the crystal conducts best. That polarisation's ε₁ first rises through zero at 2.45 eV, but with an ε₂ of 9.3 that is too damped to count as a plasmon. The lowest zero that is sharp, or has little loss, is the plasmon at 12.42 eV.", "For light polarised across c, the ε₂ of the transitions between bands is already over 1 at 0.3 eV, the lowest energy that is looked at, so no onset is given. A clear window, in which it stays under 1 just above the plasmon, is looked for only where the plasmon lies under 5 eV.", "At 633 nm, by axis, ε is −4.2 + 10i across c and 4.4 + 16i along c. Depending on the polarisation, it reflects 53% across c and 46% along c, a contrast of 7 points.", "The absorption of a small sphere of it in water has no strong, clear peak between 0.5 and 5 eV, but rises to 70 μm² per μm³ by 5 eV. The sphere's plasmon needs ε₁ near −3.5 and a small ε₂.", "From 3.10 eV to 3.98 eV, ε₁ is negative for one polarisation and positive for another, and that is the widest of several such stretches. But to count as hyperbolic it has to be larger in size than ε₂ in both, and no such range is 0.05 eV wide. Within that stretch it comes nearest at 3.84 eV, where ε is −2.8 + 9.2i across c and 3.8 + 13i along c."]}, "run_times": {"this_property": ["r²SCAN single point with independent-particle optics (9 atoms, 504 k-points, 126 bands, k·p interpolation between the k-points): 1.7 min on 4 vCPUs (AMD EPYC)."]}}